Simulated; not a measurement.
{"formula": "RbOsHBr6", "space_group": "P1", "property": "electric field gradients and quadrupole couplings", "method": {"name": "r²SCAN+rVV10", "program": "dft", "known_error": "These runs use the DFT code's usual PAW data, as the ground state did."}, "notes": ["The gradients are for atoms at rest. Vzz is the tensor's principal value of largest size. A coupling is the size of eQVzz/h, for the isotope's tabulated quadrupole moment Q (Stone, IAEA, INDC(NDS)-0833, 2021). A site's number counts its element's sites in the structure's order.", "Spin–orbit coupling is left out, which can move the gradients at and beside Os. In our tests it moved some heavy elements' by next to nothing, and Bi's in Bi₂Se₃ by over half.", "We haven't compared a gradient at Os with measurement, so the known error doesn't cover it.", "The gradients are those of the magnetic state, whose order, uneven filling of the orbitals or slight distortion can give a site a gradient or an asymmetry that the structure's symmetry forbids. Where it makes a site's atoms differ, the largest is given. An NQR line leaves out the hyperfine field of that order, which would split it.", "Our tests had no ²H.", "The gradient at Os depends on how its open d shell is filled, which spin–orbit coupling, left out here, can change. In our tests on four salts of Fe with nearly degenerate d orbitals, the splittings were mostly 1.6 to 3 times too large.", "The remaining notes are on the crystal's structure and ground state.", "Without a U, the gap in r²SCAN+rVV10 of a compound with moments on an open d shell can be several times too narrow.", "The magnetic orders were compared without spin–orbit coupling, which is strong on Os, and can change which is lowest.", "r²SCAN+rVV10 can choose the wrong magnetic order, or give one to a crystal that really has none."], "caution": "Some of these results are doubtful; see the notes after them.", "structure": {"cell": {"a": 6.893, "b": 6.356, "c": 7.263, "alpha": 91.02, "beta": 105.78, "gamma": 115.79}, "sites": [["Rb", "1a", 0, 0, 0], ["Os", "1a", 0.7834, 0.2413, 0.4527], ["H", "1a", 0.7716, 0.7298, 0.4471], ["Br", "1a", 0.013, 0.4936, 0.2615], ["Br", "1a", 0.0099, 0.0152, 0.4997], ["Br", "1a", 0.0587, 0.5152, 0.7585], ["Br", "1a", 0.5156, -0.0367, 0.1452], ["Br", "1a", 0.5567, 0.4662, 0.4071], ["Br", "1a", 0.5487, -0.012, 0.6368]], "relaxed_in": "r²SCAN+rVV10", "starting_structure": "a calculated one from the Alexandria database"}, "values": {"sites": {"Rb": {"Vzz_1e21_V_per_m2": -2.31, "asymmetry": 0.59, "isotope": "87Rb", "quadrupole_coupling_size_MHz": 7.47, "highest_NQR_line_MHz": 3.95}, "Os": {"Vzz_1e21_V_per_m2": 26.4, "asymmetry": 0.69, "Vzz_axis": "at 31° to its shortest bond (to Br)", "isotope": "189Os", "quadrupole_coupling_size_MHz": 548, "highest_NQR_line_MHz": 295}, "H": {"Vzz_1e21_V_per_m2": 0.5, "asymmetry": 0.22, "isotope": "2H", "quadrupole_coupling_size_MHz": 0.034, "highest_NQR_line_MHz": 0.028}, "Br1": {"Vzz_1e21_V_per_m2": 35.2, "asymmetry": 0.19, "isotope": "79Br", "quadrupole_coupling_size_MHz": 263, "highest_NQR_line_MHz": 132}, "Br2": {"Vzz_1e21_V_per_m2": -28.6, "asymmetry": 0.8, "isotope": "79Br", "quadrupole_coupling_size_MHz": 214, "highest_NQR_line_MHz": 118}, "Br3": {"Vzz_1e21_V_per_m2": 40.0, "asymmetry": 0.13, "isotope": "79Br", "quadrupole_coupling_size_MHz": 298, "highest_NQR_line_MHz": 150}, "Br4": {"Vzz_1e21_V_per_m2": 39.5, "asymmetry": 0.11, "isotope": "79Br", "quadrupole_coupling_size_MHz": 295, "highest_NQR_line_MHz": 148}, "Br5": {"Vzz_1e21_V_per_m2": -38.6, "asymmetry": 0.44, "isotope": "79Br", "quadrupole_coupling_size_MHz": 288, "highest_NQR_line_MHz": 149}, "Br6": {"Vzz_1e21_V_per_m2": 35.8, "asymmetry": 0.12, "isotope": "79Br", "quadrupole_coupling_size_MHz": 267, "highest_NQR_line_MHz": 134}}}, "ground_state": {"method": "r²SCAN+rVV10", "program": "dft", "energy_above_hull_meV_per_atom": 55, "magnetic_order": "antiferromagnetic"}, "notes_on_the_results": {"notes": ["By Löwdin's projections in the DFT code, Os's d orbitals hold 6.54 electrons, and dxy + dx²−y² − (dxz + dyz)/2 − dz² is +0.56, with z along the axis of Vzz. These counts move charge from anions to cations, so they compare only between sites with like neighbours, and to about 0.03 electron. A positive imbalance makes Vzz more positive, but uneven p orbitals, which aren't counted, often outweigh it.", "Where the asymmetry is near 1, Vzz's sign and axis say little.", "The remaining notes are on the crystal's structure and ground state.", "The crystal's relaxation moved far from the starting structure.", "By the formula's charges, its Os has four 5d electrons, and in an octahedron spin–orbit coupling usually leaves such an ion with no moment (J = 0). So the real crystal may well have no moments on Os, and no order of them. In our tests K₂OsBr₆ and Ba₂YIrO₆ kept their moments even with the coupling, though both are really non-magnetic (Warzanowski et al., doi:10.1103/PhysRevB.108.125120, 2023; and Hammerath et al., arXiv:1707.06027, 2017)."]}, "run_times": {"this_property": ["r²SCAN+rVV10 single point with electric field gradients (18 atoms, 90 k-points, spin-polarised): 55 s on 16 vCPUs (Intel Xeon).", "r²SCAN+rVV10 single point (18 atoms, 90 k-points, spin-polarised): 1.7 min on 16 vCPUs (Intel Xeon).", "Together these used 42 vCPU-minutes."]}}